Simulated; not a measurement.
{"step": "BF* + H* → HF* + B*", "face": "Pt(111)", "about": "Part of a network of reactions for the thermal atomic layer deposition of Pt on itself. The slab was cut from the crystal at rev-vdW-DF2's lattice (a = 3.954 Å), and is 6.8 Å thick, with its lowest 50% of atoms held. In rev-vdW-DF2's tests of this slab with Cl, CO and an adatom, a finer k-mesh than the energies' moved an energy of adsorption by up to 0.02 eV (1.5%), a wider cell (where the site was the same) by 0.03 eV (1.7%), and more held layers by 0.04 eV (2.7%), where the percentages are of those energies' mean size.", "method": "Plane-wave PAW DFT in our DFT code. rev-vdW-DF2 made the structures and vibrations, from starts that learned potentials proposed, and r²SCAN+rVV10, optB88-vdW and RPBE are single points on those structures. optB88-vdW is close kin to rev-vdW-DF2, so their agreement shows little, and RPBE has no dispersion, so it binds large fragments too weakly. A star marks what is adsorbed. Each fragment is alone in its cell on a clean face, where a film that grows is crowded and rough. Energies are electronic, with no zero-point energy unless they say so. The slab is Pt76, with its lowest 38 atoms held, in a cell of 1.29 nm² by 22.5 Å, with a dipole correction. Its k-mesh is 2×2 shifted for structures and 3×3 shifted for energies, which are extrapolated from a Gaussian smearing of 0.2 eV. Each energy had a search for lower electronic states. rev-vdW-DF2's also tested for a magnet, and the other methods have spin only where it found one. Wavenumbers are with the slab held still, so by the reduced mass the stretch of a bond to one of its atoms is too low, by up to about half where that atom is much the lighter. Reactants and products are each at their lowest found, and apart, from runs that aren't among those timed here. Atoms count as bonded within 1.22 times the sum of their covalent radii plus 0.1 Å, and hollows of different stacking aren't told apart.", "search": "The learned potential PET-MAD began 18 scans and 40 guesses with the bonds half made, and refined the lowest. Another learned potential climbed from 32 copies of the lowest tops. DFT tried 2 of the lowest paths, and a lower one may exist. Moves between sites and conformers are taken to be faster than the step. One calculator jumped between all these structures, which is the likely cause of any warning on its trajectory's energy.", "known_errors": ["Against 15 barriers of small molecules on Ru, Rh, Ir and NiAl, derived from measurements (three are those of functionals that match molecular beams, one of them RPBE), the mean absolute error was 0.41 eV (46% of the mean size) in rev-vdW-DF2, 0.50 (55%) in r²SCAN+rVV10, 0.35 (39%) in optB88-vdW and 0.16 (18%) in RPBE. On average rev-vdW-DF2 put the 7 from the gas 0.56 eV (77%) too low, the 5 splittings on the surface 0.29 eV (31%) too low and the 3 recombinations 0.28 eV (22%) too high. In rev-vdW-DF2, 29 differences between them of over 0.2 eV (0.87 on average) were 58% off, and 86% had the right sign. So rev-vdW-DF2 missed our pass mark (0.2 eV and 25%, with differences under 50% off and 85% right in sign). RPBE met it. Trends between faces are barely tested. No measured case had a halogen, a precursor or a large ligand, or was on Mo or a silicide.", "A random 162 steps were searched again on PET-MAD alone, about three times as hard and from another seed. In rev-vdW-DF2 its top was over 0.1 eV lower (about 14% of a typical barrier) in 24, and that much higher in 11. Only 10 of the lower ones were converged saddles that lead to the products, and those were at most 0.5 eV lower.", "As a test of the program alone, VASP made r²SCAN+rVV10 single points on the same structures for 1099 steps of smaller fragments without spin. Its barriers differed from our DFT code's by a mean 0.004 eV (0.6% of their mean size), and by at most 0.03."], "outcome": "The top is a saddle that was converged on DFT's forces, with a negative curvature along its mode. DFT relaxations from its two sides gave the structures before and after it. Those could stop at 0.05 eV/Å, so either may be a shelf and no true minimum. It's the highest point of a path of several stages, not all of which DFT followed.", "top_above_the_reactants_eV": {"rev-vdW-DF2": 2.32, "r²SCAN+rVV10": 2.5, "optB88-vdW": 2.34, "RPBE": 2.37, "range": "0.18 eV, 8% of their mean size (0.18 eV without RPBE)"}, "reaction_energy_eV": {"rev-vdW-DF2": 2.22, "r²SCAN+rVV10": 2.33, "optB88-vdW": 2.21, "RPBE": 2.08, "range": "0.25 eV, 11% of their mean size (0.12 eV without RPBE)", "signs": "agree"}, "rates": {"about": "By transition-state theory, at kT/h over the highest in free energy of the top and the two sides, with no tunnelling, diffusion or count of equivalent paths. Where two fragments meet, a constant is per site, and is to be multiplied by both coverages. The adsorbate's atoms vibrate harmonically on a rigid slab, with imaginary modes and those under 50 cm⁻¹ raised to that, which understates the entropy of what is loosely bound.", "°C": [200, 300, 400], "forward": {"rev-vdW-DF2_zero_point_change_to_the_top_eV": 0.02, "rev-vdW-DF2_prefactor_over_the_top_at_300_°C_per_s": "5.5e+12", "log10_rate_constant_per_s": {"rev-vdW-DF2": [-12.2, -7.8, -4.7], "r²SCAN+rVV10": [-14.0, -9.4, -6.1], "optB88-vdW": [-12.4, -8.0, -4.9], "RPBE": [-12.7, -8.2, -5.1], "range": [1.8, 1.6, 1.4], "range_without_RPBE": [1.8, 1.6, 1.4]}}, "backward": {"rev-vdW-DF2_zero_point_change_to_the_top_eV": -0.03, "rev-vdW-DF2_prefactor_over_the_top_at_300_°C_per_s": "3.9e+10", "log10_rate_constant_per_s": {"rev-vdW-DF2": [9.9, 10.0, 10.0], "r²SCAN+rVV10": [9.3, 9.4, 9.5], "optB88-vdW": [9.6, 9.7, 9.8], "RPBE": [8.0, 8.4, 8.6], "range": [1.9, 1.6, 1.4], "range_without_RPBE": [0.6, 0.6, 0.5]}}}, "in_rev-vdW-DF2": {"apart": {"BF*": "B to 3 Pt", "H*": "H to 3 Pt", "B*": "B to 3 Pt", "HF*": "no bond to the slab"}, "along_the_path": {"before": {"eV_against_the_top_on_the_structures_mesh": -2.29, "parting_B1–F2_Å": 1.31, "forming_F2–H3_Å": 3.52, "bonded": "B to 3 Pt; H to 1 Pt"}, "top": {"eV_against_the_top_on_the_structures_mesh": 0.0, "parting_B1–F2_Å": 1.64, "forming_F2–H3_Å": 1.04, "bonded": "B to 3 Pt"}, "after": {"eV_against_the_top_on_the_structures_mesh": -0.12, "parting_B1–F2_Å": 1.85, "forming_F2–H3_Å": 0.96, "bonded": "B to 3 Pt"}}, "at_the_top": {"bonds_to_the_slab_Å": {"B1–Pt(s)": [2.02, 2.02, 2.04]}, "own_bonds_Å": {"B1–F2": 1.64, "F2–H3": 1.04}, "bader_charge_e": 0.82, "bader_charges_e": {"B1": 0.94, "F2": -0.74, "H3": 0.61}, "work_function_eV": {"clean": 5.95, "with_it": 5.71}, "d_band_centre_of_the_bonded_atoms_when_clean_eV": -2.18, "largest_move_of_a_slab_atom_Å": 0.19, "wavenumbers_cm-1": "182i 141 163 472 484 494 534 892 1966", "structure_Å": "B1 0.00 0.00 1.15; F2 -0.50 0.67 2.56; H3 -1.04 1.40 2.05; Pt(s) -1.63 -0.35 0.00; Pt(s) 1.06 -1.44 0.19; Pt(s) 0.80 1.46 0.00"}}, "run_times": ["a search for a fragment's poses with the learned potential PET-MAD (78 atoms): 135 s on 16 vCPUs (AMD EPYC).", "a search for a step's saddles with the learned potential PET-MAD (79 atoms): 1,123 s on 16 vCPUs (AMD EPYC).", "rev-vdW-DF2 search for a saddle and its ends in our DFT code, with the learned potential PET-MAD choosing the steps, 2 runs (79 atoms): 301 to 3,371 s each on 16 vCPUs (AMD EPYC, Intel Xeon).", "rev-vdW-DF2 relaxation of a slab in our DFT code (76 atoms): 85 s on 16 vCPUs (Intel Xeon).", "rev-vdW-DF2 single point on a slab in our DFT code, with a search for lower electronic states, 3 runs (76 to 79 atoms): 46 to 1,222 s each on 16 vCPUs (AMD EPYC, Intel Xeon).", "r²SCAN+rVV10 single point on a slab in our DFT code, with a search for lower electronic states, 2 runs (76 to 79 atoms): 208 to 465 s each on 16 vCPUs (AMD EPYC, Intel Xeon).", "optB88-vdW single point on a slab in our DFT code, with a search for lower electronic states, 2 runs (76 to 79 atoms): 71 to 79 s each on 16 vCPUs (AMD EPYC).", "RPBE single point on a slab in our DFT code, with a search for lower electronic states, 2 runs (76 to 79 atoms): 54 to 78 s each on 16 vCPUs (AMD EPYC).", "searches for saddles and their ends with a learned potential, and not DFT (79 atoms): 40 s on one shared H100.", "rev-vdW-DF2 force constants of an adsorbate by finite differences in our DFT code (79 atoms): 339 s on 16 vCPUs (AMD EPYC)."]}